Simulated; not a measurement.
{"formula": "GeO2", "space_group": "C2/c", "property": "orbital make-up of the electronic states", "method": {"name": "r²SCAN, with Löwdin's projections of the states", "program": "our DFT code", "known_error": "In our tests on 61 crystals, our DFT code and VASP agreed within 0.05 eV on a centre and 1 point on a share nine times in ten, but another choice of orbitals often changes a share by 10 to 60% of itself, and typically moves a centre by 0.1 eV, or by 0.3 for an early metal's d and 0.7 for a metal's p."}, "notes": ["Our DFT code projects the states on free atoms' orbitals, made orthogonal by Löwdin's method, and our own script averages over energy, so counts and shares are approximate.", "A shell's centre is the mean energy of the middle 80% of its filled states, over all its element's atoms, and its marks are the means around their 10% and 90% points. Its count includes its share of the bonds, so a formally empty shell has one too.", "What a shell has below the lowest energy that is counted, as in the 2s bands of N, O and F, is left out, so its count can be short.", "Energies are from the valence-band top, and states are counted down to −12 eV, or −17 for Ge 4s. A shell may have gaps between its marks, so its centre is a mean and needn't be a level. Weight in a distant band can pull a mark far out, and the centre too.", "The shares of the highest filled and the lowest empty state are means over any states that are degenerate with them. Those within 0.3 eV can differ, since a flatter band nearby can outweigh that state.", "The rest of the states lies in shells that aren't named, such as most elements' outer s, or in no orbital, as between the atoms.", "The remaining notes are on the crystal's structure and ground state.", "The gap in r²SCAN is typically 20 to 30% too narrow, by our tests."], "values": {"filled_shells": {"Ge 4s": {"electrons_per_atom": 0.5, "centre_eV": -7.4, "lower_mark_eV": -8.9, "upper_mark_eV": -4.6}, "Ge 4p": {"electrons_per_atom": 1.0, "centre_eV": -3.9, "lower_mark_eV": -6.1, "upper_mark_eV": -1.5}, "O 2p": {"electrons_per_atom": 5.0, "centre_eV": -1.96, "lower_mark_eV": -5.9, "upper_mark_eV": -0.3}}, "shares_within_0.3_eV_of_the_valence_band_top_percent": {"O 2p": 98, "Ge 4p": 1, "the rest": 1}, "shares_within_0.3_eV_of_the_conduction_band_bottom_percent": {"Ge 4s": 60, "O 2p": 15, "Ge 4p": 2, "the rest": 23}, "shares_of_the_highest_filled_state_percent": {"O 2p": 99, "the rest": 1}, "shares_of_the_lowest_empty_state_percent": {"Ge 4s": 63, "O 2p": 13, "the rest": 24}}, "structure": {"cell": {"a": 7.394, "b": 13.134, "c": 7.362, "beta": 118.06}, "sites": [["Ge", "8f", 0.1822, 0.1379, 0.0685], ["Ge", "8f", 0.2132, 0.4094, 0.4523], ["O", "4c", 0.25, 0.25, 0], ["O", "4e", 0, 0.3542, 0.25], ["O", "8f", 0.0758, 0.1095, 0.5907], ["O", "8f", 0.1753, 0.4597, 0.9668], ["O", "8f", 0.2445, 0.1548, 0.3258]], "relaxed_in": "r²SCAN", "starting_structure": "a calculated one from the Alexandria database"}, "ground_state": {"method": "r²SCAN", "program": "our DFT code", "energy_above_hull_meV_per_atom": 89, "magnetic_order": "none"}, "notes_on_the_results": {"notes": ["The remaining notes are on the crystal's structure and ground state.", "The crystal lies 89 meV per atom above another structure of this formula, one from the Materials Project in space group P4_2/mnm."]}, "run_times": {"this_property": ["Our DFT code, r²SCAN single point with density of states (24 atoms, 100 k-points, 900-point k-mesh for the density of states): 1.8 min on 16 vCPUs (Intel Xeon)."]}}